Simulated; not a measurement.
{"formula": "RbZn(SO4)Cl", "space_group": "P2_1/c", "property": "elastic stiffness", "method": {"name": "r²SCAN, from the stresses under strains of about 1% with the atoms relaxed, at 0 K", "program": "dft", "known_error": "In our tests of r²SCAN on semiconductors and insulators without moments, the bulk modulus was typically 6% from the measured one (167 crystals), and the shear modulus 4%, mostly too high (57)."}, "notes": ["The constants are the independent ones, in Voigt's notation, with x along a and y in the plane of a and b.", "The first three moduli are a polycrystal's, as Hill's means of Reuss's and Voigt's bounds, and they give the sound speeds and the Debye temperature. The hydrostatic bulk modulus is a single crystal's, in the limit of zero pressure. The minimum conductivity is Cahill's estimate of what vibrations alone would carry in the same solid fully disordered, at high temperature, and isn't the crystal's.", "An elastically stable crystal can still have unstable vibrations.", "The remaining notes are on the crystal's structure and ground state.", "The gap in r²SCAN is typically 20 to 30% too narrow, by our tests."], "structure": {"cell": {"a": 7.265, "b": 9.65, "c": 8.388, "beta": 95.95}, "sites": [["Rb", "4e", 0.138, 0.0783, 0.3033], ["Zn", "4e", 0.4058, 0.696, 0.457], ["S", "4e", 0.3974, 0.0712, 0.7347], ["Cl", "4e", 0.1252, 0.6835, 0.5289], ["O", "4e", 0.2147, 0.0575, 0.6496], ["O", "4e", 0.3888, 0.1683, 0.8729], ["O", "4e", 0.4757, 0.5641, 0.2955], ["O", "4e", 0.465, 0.6234, 0.8712]], "relaxed_in": "r²SCAN", "starting_structure": "a measured one from the Crystallography Open Database"}, "values": {"bulk_modulus_GPa": 19.9, "shear_modulus_GPa": 11.5, "young_modulus_GPa": 28.9, "poisson_ratio": 0.26, "elastically_stable": true, "elastic_constants_GPa": {"C11": 37.4, "C12": 13.6, "C13": 10.2, "C22": 43.2, "C23": 15.1, "C33": 32.5, "C44": 15.1, "C55": 8.5, "C66": 14.1, "C15": 1.9, "C25": 1.8, "C35": 7.1, "C46": -4.9}, "density_g_per_cm3": 3.21, "hydrostatic_bulk_modulus_GPa": 18.6, "bulk_modulus_bounds_GPa": [18.6, 21.2], "shear_modulus_bounds_GPa": [10.5, 12.5], "universal_anisotropy_index": 1.1, "bulk_over_shear_modulus": 1.73, "young_moduli_along_x_y_z_GPa": [32.0, 33.6, 21.7], "linear_compressibilities_along_x_y_z_per_TPa": [17.4, 9.36, 27.2], "longitudinal_sound_speed_km_per_s": 3.31, "transverse_sound_speed_km_per_s": 1.89, "mean_sound_speed_km_per_s": 2.1, "debye_temperature_K": 238, "minimum_lattice_thermal_conductivity_W_per_m_K": 0.57}, "ground_state": {"method": "r²SCAN", "program": "dft", "energy_above_hull_meV_per_atom": 0, "magnetic_order": "none"}, "run_times": {"this_property": ["r²SCAN relaxation in a fixed cell for the elastic constants, 9 runs (32 atoms, 36 k-points): from 22 s (5 steps) to 63 s (7 steps) on 16 vCPUs (AMD EPYC), summing to 5.3 min."]}}